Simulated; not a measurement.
{"formula": "C9H7BrCuN3O2", "space_group": "P-1", "property": "electric field gradients and quadrupole couplings", "method": {"name": "r²SCAN+rVV10", "program": "dft", "known_error": "In our tests on 74 crystals, 83 quadrupole couplings of various elements lay typically 10% from the measured ones, and within 25% four times in five, though small ones can be far off."}, "notes": ["The gradients are for atoms at rest. Vzz is the tensor's principal value of largest size. A coupling is the size of eQVzz/h, for the isotope's tabulated quadrupole moment Q (Stone, IAEA, INDC(NDS)-0833, 2021). A site's number counts its element's sites in the structure's order.", "Our tests had no ²H, and no ¹⁴N in a molecule. Where water or a CH₃, NH₃ or NH₄ group turns, a measured coupling is an average, and can be far smaller.", "The remaining notes are on the crystal's structure and ground state.", "r²SCAN binds monovalent Cu in halides too weakly against divalent Cu and the metal, by 0.3 to 0.5 eV for each Cu atom in our tests against measurement. So it makes the real CuCl, CuBr and CuI unstable, and halides with less Cu too stable.", "r²SCAN+rVV10 puts Cu's and Ag's filled d levels too high, so such a compound's gap is typically 0.6 to 1.1 eV too narrow, and can close."], "caution": "Some of these results are doubtful; see the notes after them.", "values": {"sites": {"Cu": {"Vzz_1e21_V_per_m2": 9.51, "asymmetry": 0.78, "Vzz_axis": "at 86° to its shortest bond (to N)", "isotope": "63Cu", "quadrupole_coupling_size_MHz": 50.6, "highest_NQR_line_MHz": 27.7}, "C1": {"Vzz_1e21_V_per_m2": -2.34, "asymmetry": 0.46}, "C2": {"Vzz_1e21_V_per_m2": -2.37, "asymmetry": 0.11}, "C3": {"Vzz_1e21_V_per_m2": 3.72, "asymmetry": 0.82}, "C4": {"Vzz_1e21_V_per_m2": 2.24, "asymmetry": 0.35}, "C5": {"Vzz_1e21_V_per_m2": -3.37, "asymmetry": 0.22}, "C6": {"Vzz_1e21_V_per_m2": 3.61, "asymmetry": 0.11}, "C7": {"Vzz_1e21_V_per_m2": 1.9, "asymmetry": 0.79}, "C8": {"Vzz_1e21_V_per_m2": 3.56, "asymmetry": 0.12}, "C9": {"Vzz_1e21_V_per_m2": 2.7, "asymmetry": 0.39}, "O1": {"Vzz_1e21_V_per_m2": -12.9, "asymmetry": 0.41, "isotope": "17O", "quadrupole_coupling_size_MHz": 7.96, "highest_NQR_line_MHz": 2.31}, "O2": {"Vzz_1e21_V_per_m2": 12.5, "asymmetry": 0.12, "isotope": "17O", "quadrupole_coupling_size_MHz": 7.75, "highest_NQR_line_MHz": 2.32}, "N1": {"Vzz_1e21_V_per_m2": -5.09, "asymmetry": 0.35, "isotope": "14N", "quadrupole_coupling_size_MHz": 2.52, "highest_NQR_line_MHz": 2.11}, "N2": {"Vzz_1e21_V_per_m2": -9.37, "asymmetry": 0.78, "isotope": "14N", "quadrupole_coupling_size_MHz": 4.63, "highest_NQR_line_MHz": 4.37}, "N3": {"Vzz_1e21_V_per_m2": -5.86, "asymmetry": 0.58, "isotope": "14N", "quadrupole_coupling_size_MHz": 2.89, "highest_NQR_line_MHz": 2.59}, "H1": {"Vzz_1e21_V_per_m2": 2.88, "asymmetry": 0.07, "isotope": "2H", "quadrupole_coupling_size_MHz": 0.199, "highest_NQR_line_MHz": 0.153}, "H2": {"Vzz_1e21_V_per_m2": 2.77, "asymmetry": 0.1, "isotope": "2H", "quadrupole_coupling_size_MHz": 0.192, "highest_NQR_line_MHz": 0.149}, "H3": {"Vzz_1e21_V_per_m2": 2.17, "asymmetry": 0.17, "isotope": "2H", "quadrupole_coupling_size_MHz": 0.15, "highest_NQR_line_MHz": 0.119}, "H4": {"Vzz_1e21_V_per_m2": 2.82, "asymmetry": 0.09, "isotope": "2H", "quadrupole_coupling_size_MHz": 0.195, "highest_NQR_line_MHz": 0.15}, "H5": {"Vzz_1e21_V_per_m2": 2.84, "asymmetry": 0.04, "isotope": "2H", "quadrupole_coupling_size_MHz": 0.197, "highest_NQR_line_MHz": 0.149}, "H6": {"Vzz_1e21_V_per_m2": 2.83, "asymmetry": 0.06, "isotope": "2H", "quadrupole_coupling_size_MHz": 0.196, "highest_NQR_line_MHz": 0.15}, "H7": {"Vzz_1e21_V_per_m2": 2.87, "asymmetry": 0.05, "isotope": "2H", "quadrupole_coupling_size_MHz": 0.198, "highest_NQR_line_MHz": 0.151}, "Br": {"Vzz_1e21_V_per_m2": -14.6, "asymmetry": 0.82, "isotope": "79Br", "quadrupole_coupling_size_MHz": 109, "highest_NQR_line_MHz": 60.4}}}, "structure": {"cell": {"a": 3.817, "b": 6.545, "c": 18.877, "alpha": 93.52, "beta": 91.83, "gamma": 96.35}, "sites": [["Cu", "2i", 0.1232, 0.198, 0.0222], ["C", "2i", -0.0036, 0.9107, 0.8284], ["C", "2i", 0.1529, 0.6196, 0.8501], ["C", "2i", 0.2036, 0.8342, 0.4307], ["C", "2i", 0.474, 0.3469, 0.746], ["C", "2i", 0.3789, 0.5392, 0.7302], ["C", "2i", 0.442, 0.5116, 0.3894], ["C", "2i", 0.3482, 0.7053, 0.3745], ["C", "2i", 0.6106, 0.2255, 0.6935], ["C", "2i", 0.4215, 0.6113, 0.6627], ["O", "2i", 0.1733, 0.78, 0.492], ["O", "2i", 0.1117, 0.0097, 0.4103], ["N", "2i", -0.0023, 0.2254, 0.1198], ["N", "2i", 0.1303, 0.8487, 0.7688], ["N", "2i", 0.2309, 0.6619, 0.783], ["H", "2i", 0.1113, 0.9444, 0.1639], ["H", "2i", 0.2106, 0.4835, 0.8757], ["H", "2i", 0.0076, 0.0892, 0.4509], ["H", "2i", 0.4416, 0.2914, 0.7986], ["H", "2i", 0.4072, 0.4571, 0.442], ["H", "2i", 0.6843, 0.0757, 0.7049], ["H", "2i", 0.345, 0.7605, 0.6516], ["Br", "2i", 0.4027, 0.7583, 0.053]], "relaxed_in": "r²SCAN+rVV10", "starting_structure": "a measured one from the Crystallography Open Database"}, "ground_state": {"method": "r²SCAN+rVV10", "program": "dft", "energy_above_hull_meV_per_atom": 228, "magnetic_order": "none"}, "notes_on_the_results": {"notes": ["By Löwdin's projections, Cu's d orbitals hold 9.82 electrons, and dxy + dx²−y² − (dxz + dyz)/2 − dz² is −0.03, with z along the axis of Vzz. These counts move charge from anions to cations, so they compare only between sites with like neighbours, and to about 0.03 electron. A positive imbalance makes Vzz more positive, but uneven p orbitals, which aren't counted, often outweigh it.", "Where the asymmetry is near 1, Vzz's sign and axis say little.", "The remaining notes are on the crystal's structure and ground state.", "The crystal's relaxation moved far from the starting structure.", "Its volume ends 10% smaller and its cell's b ends 13% shorter than in the measured structure from which it began. The calculation leaves out thermal and zero-point expansion."]}, "run_times": {"this_property": ["r²SCAN+rVV10 single point with electric field gradients (46 atoms, 90 k-points): 24 s on 16 vCPUs (AMD EPYC).", "r²SCAN+rVV10 single point (46 atoms, 90 k-points): 35 s on 16 vCPUs (AMD EPYC).", "Together these used 16 vCPU-minutes."]}}